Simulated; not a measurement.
{"formula": "CeAuPb", "space_group": "P6_3/mmc", "property": "band gap", "method": {"name": "HSE06, without phonons or spin–orbit coupling", "program": "dft", "known_error": "In our tests HSE06 closed several narrow gaps, of up to 0.3 eV, and an optical one of 0.75 eV. A zero can also be false where the real crystal has a lower symmetry."}, "notes": ["The remaining notes are on the crystal's structure and ground state.", "A real form can lie above another if it is made at high pressure or temperature. DFT can also misrank two forms, as r²SCAN puts rutile above anatase, and hcp Co above bcc.", "r²SCAN leaves the 4f electron of trivalent Ce at the Fermi level, which can make an insulator a metal. A partly filled 4f shell has several states in r²SCAN, and a calculation can end in one that is up to 0.1 eV per atom above the lowest.", "r²SCAN can give a metal moments that are too large, or that the real one lacks, and can choose the wrong order."], "caution": "The crystal's structure or ground state is in some doubt; see the notes after the results.", "structure": {"cell": {"a": 4.843, "c": 7.887}, "sites": [["Ce", "2a", 0, 0, 0], ["Au", "2c", "1/3", "2/3", 0.25], ["Pb", "2d", "1/3", "2/3", 0.75]], "relaxed_in": "r²SCAN", "starting_structure": "a calculated one from the Materials Project"}, "values": {"band_gap_eV": 0.0}, "ground_state": {"method": "r²SCAN", "program": "dft", "energy_above_hull_meV_per_atom": 109, "band_gap_eV": 0.0, "band_gap_with_spin_orbit_eV": 0.0, "magnetic_order": "antiferromagnetic", "kind_of_order_is_decided_in_this_method": false}, "notes_on_the_results": {"notes": ["The remaining notes are on the crystal's structure and ground state.", "The crystal lies 109 meV per atom above another structure of this formula, one built by analogy with a form of GdAuPb, in space group F-43m.", "The magnetic order is undecided, since the states that were compared may fill their orbitals differently."]}, "run_times": {"this_property": ["HSE06 single point with band energies, with its SCF unconverged, 2 runs (12 atoms, 54 k-points, bands at 9 k-points, spin-polarised): 2.0 to 4.2 min each on 16 vCPUs (AMD EPYC).", "PBEsol+U single point, with its SCF unconverged (12 atoms, 12 k-points, spin-polarised): 2.8 min on 4 vCPUs (AMD EPYC).", "PBEsol+U single point, 2 runs (12 atoms, 12 k-points, spin-polarised): 18 s to 2.3 min each on 4 vCPUs (AMD EPYC).", "PBEsol+U search for the lowest filling of the orbitals (12 atoms, 12 k-points, spin-polarised, light settings): 1.7 min on 4 vCPUs (AMD EPYC).", "HSE06 single point with band energies (12 atoms, 54 k-points, bands at 9 k-points, spin-polarised): 8.0 min on 32 vCPUs (AMD EPYC).", "Together these used 6.4 vCPU-hours."]}}